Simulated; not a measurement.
{"formula": "Ba3Pt4Ge4", "space_group": "Immm", "property": "electric field gradients and quadrupole couplings", "method": {"name": "r²SCAN", "program": "dft", "known_error": "These runs use's own PAW data, which differ from the ground state's."}, "notes": ["The gradients are for atoms at rest. Vzz is the tensor's principal value of largest size. A coupling is the size of eQVzz/h, for the isotope's tabulated quadrupole moment Q (Stone, IAEA, INDC(NDS)-0833, 2021). A site's number counts its element's sites in the structure's order.", "Spin–orbit coupling is left out, which can move the gradients at and beside Pt. In our tests it moved some heavy elements' by next to nothing, and Bi's in Bi₂Se₃ by over half."], "caution": "Some of these results are doubtful; see the notes after them.", "structure": {"cell": {"a": 4.441, "b": 4.709, "c": 24.955}, "sites": [["Ba", "2a", 0, 0, 0], ["Ba", "4j", 0.5, 0, 0.1464], ["Pt", "4i", 0, 0, 0.2462], ["Pt", "4j", 0.5, 0, 0.3992], ["Ge", "4i", 0, 0, 0.45], ["Ge", "4j", 0.5, 0, 0.2964]], "relaxed_in": "r²SCAN", "starting_structure": "a calculated one from the Alexandria database"}, "values": {"sites": {"Ba1": {"Vzz_1e21_V_per_m2": -8.47, "asymmetry": 0.54, "isotope": "137Ba", "quadrupole_coupling_size_MHz": 48.3, "highest_NQR_line_MHz": 25.3}, "Ba2": {"Vzz_1e21_V_per_m2": -5.14, "asymmetry": 0.84, "isotope": "137Ba", "quadrupole_coupling_size_MHz": 29.3, "highest_NQR_line_MHz": 16.3}, "Pt1": {"Vzz_1e21_V_per_m2": 16.9, "asymmetry": 0.1, "Vzz_axis": "along c"}, "Pt2": {"Vzz_1e21_V_per_m2": 37.0, "asymmetry": 0.0, "Vzz_axis": "along b"}, "Ge1": {"Vzz_1e21_V_per_m2": -1.67, "asymmetry": 0.96, "isotope": "73Ge", "quadrupole_coupling_size_MHz": 7.9, "highest_NQR_line_MHz": 1.21}, "Ge2": {"Vzz_1e21_V_per_m2": -3.32, "asymmetry": 0.37, "isotope": "73Ge", "quadrupole_coupling_size_MHz": 15.8, "highest_NQR_line_MHz": 2.6}}}, "ground_state": {"method": "r²SCAN", "program": "dft", "energy_above_hull_meV_per_atom": 111, "magnetic_order": "none"}, "notes_on_the_results": {"notes": ["At Pt1, a coarser mesh of k-points changes the gradient by 7%.", "By Löwdin's projections in the DFT code, Pt1's d orbitals hold 9.03 electrons, and dxy + dx²−y² − (dxz + dyz)/2 − dz² is −0.08, with z along the axis of Vzz; Pt2's d orbitals hold 9.08 electrons, and dxy + dx²−y² − (dxz + dyz)/2 − dz² is −0.13, with z along the axis of Vzz. These counts move charge from anions to cations, so they compare only between sites with like neighbours, and to about 0.03 electron. A positive imbalance makes Vzz more positive, but uneven p orbitals, which aren't counted, often outweigh it.", "The gradient at Pt1 and Pt2 is what is left of large parts that cancel.", "At Ba1, Ba2, Ge1 and Ge2, a coarser mesh of k-points may change the gradient by up to a quarter, or by 0.04 × 10²¹ V/m² where it is small.", "We haven't compared a gradient at Pt1 and Pt2 with measurement, so the known error doesn't cover it.", "Where the asymmetry is near 1, Vzz's sign and axis say little."]}, "run_times": {"this_property": ["r²SCAN single point with electric field gradients (11 atoms, 768 k-points): 2.4 min on 4 vCPUs (Intel Xeon).", "r²SCAN single point with electric field gradients on a coarser k-mesh as a check (11 atoms, 432 k-points): 50 s on 4 vCPUs (Intel Xeon).", "r²SCAN single point (11 atoms, 432 k-points): 22 s on 16 vCPUs (AMD EPYC).", "Together these used 19 vCPU-minutes."]}}